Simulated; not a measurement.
{"formula": "Co3InSn2", "space_group": "P6/mmm", "property": "orbital make-up of the electronic states", "method": {"name": "r²SCAN, with Löwdin's projections of the states", "program": "our DFT code", "known_error": "In our tests on 61 crystals, our DFT code and VASP agreed within 0.05 eV on a centre and 1 point on a share nine times in ten, but another choice of orbitals often changes a share by 10 to 60% of itself, and typically moves a centre by 0.1 eV, or by 0.3 for an early metal's d and 0.7 for a metal's p."}, "notes": ["Our DFT code projects the states on free atoms' orbitals, made orthogonal by Löwdin's method, and our own script averages over energy, so counts and shares are approximate.", "A shell's centre is the mean energy of the middle 80% of its filled states, over all its element's atoms, and its marks are the means around their 10% and 90% points. Its count includes its share of the bonds, so a formally empty shell has one too.", "Energies are from the Fermi level, and states are counted down to −12 eV, or −17 for In 5s, In 5p, Sn 5s and Sn 5p. A shell may have gaps between its marks, so its centre is a mean and needn't be a level. Weight in a distant band can pull a mark far out, and the centre too.", "Densities of states are of both spins, and are converged to about 5%, except beside narrow peaks and in dips. Those at the Fermi level are averaged over about 0.1 eV, so beside a steep edge they take in its tail.", "The rest of the states lies in shells that aren't named, such as most elements' outer s, or in no orbital, as between the atoms. Most metals' empty p shells aren't projected on, so their neighbours' counts and shares take in part of that weight.", "These states are calculated without spin–orbit coupling, which would split In 5p and Sn 5p.", "The remaining notes are on the crystal's structure and ground state.", "r²SCAN puts the magnetic metals Cr, Fe and Co too low in energy beside many of their compounds, so one that has been made can seem unstable, most of all where that element is among its competing phases. r²SCAN puts grey tin, the reference for Sn, about 0.1 eV per atom too far below white tin, the metal (against the real difference in Mehl et al., arXiv:2010.07168). So a metal's formation energy can be about 0.1 eV too high for each Sn atom, as our fit to measured intermetallics also finds, with a wide scatter. That changes its energy above the hull only where elemental Sn is a competing phase.", "r²SCAN can give a metal moments that are too large, or that the real one lacks, and can choose the wrong order."], "caution": "The crystal's structure or ground state is in some doubt; see the notes after the results.", "structure": {"cell": {"a": 5.305, "c": 4.227}, "sites": [["Co", "3f", 0.5, 0, 0], ["In", "1a", 0, 0, 0], ["Sn", "2d", "1/3", "2/3", 0.5]], "relaxed_in": "r²SCAN", "starting_structure": "a calculated one, made by putting other elements into a structure from the Materials Project or the Crystallography Open Database and relaxing it with the learned potential PET-OMat"}, "values": {"filled_shells": {"Co 3d": {"electrons_per_atom": 7.9, "centre_eV": -1.84, "lower_mark_eV": -3.6, "upper_mark_eV": -0.6}, "In 5s": {"electrons_per_atom": 1.4, "centre_eV": -5.51, "lower_mark_eV": -7.5, "upper_mark_eV": -2.4}, "In 5p": {"electrons_per_atom": 2.1, "centre_eV": -3.01, "lower_mark_eV": -8.1, "upper_mark_eV": -0.9}, "Sn 5s": {"electrons_per_atom": 1.4, "centre_eV": -7.89, "lower_mark_eV": -10.4, "upper_mark_eV": -3.6}, "Sn 5p": {"electrons_per_atom": 2.8, "centre_eV": -3.75, "lower_mark_eV": -7.6, "upper_mark_eV": -1.2}}, "states_at_the_fermi_level_per_eV_per_atom": 0.31, "mean_states_per_eV_per_atom_in_ranges_from_the_fermi_level": {"−1.5 to 0 eV": 1.29, "−0.3 to 0 eV": 0.41, "0 to 0.3 eV": 0.3, "0 to 1.5 eV": 0.53}, "shares_at_the_fermi_level_percent": {"Co 3d": 68, "Sn 5p": 19, "In 5p": 5, "In 5s": 2, "Sn 5s": 1, "the rest": 5}, "states_at_the_fermi_level_per_eV_per_atom_of_its_element": {"Co 3d": 0.42, "In 5s": 0.031, "In 5p": 0.098, "Sn 5s": 0.009, "Sn 5p": 0.17}}, "ground_state": {"method": "r²SCAN", "program": "our DFT code", "energy_above_hull_meV_per_atom": 34, "magnetic_order": "antiferromagnetic"}, "notes_on_the_results": {"notes": ["Within 1.5 eV of the Fermi level the density of states, per eV and atom and averaged over about 0.1 eV, is highest (2.17) at −0.75 eV. It stays above half of that from −1.78 to −0.33 eV, which reaches beyond those 1.5 eV. Within 1.5 eV of the Fermi level it is lowest (0.29) at +0.15 eV.", "The remaining notes are on the crystal's structure and ground state.", "In its magnetic order, a distortion strains the crystal by up to 1.4% and shifts atoms by up to 0.02 Å, which is averaged out in the structure that is given."]}, "run_times": {"this_property": ["Our DFT code, r²SCAN single point with density of states (12 atoms, 320 k-points, 1,800-point k-mesh for the density of states, spin-polarised): 53 s on 16 vCPUs (AMD EPYC)."]}}